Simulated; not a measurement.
{"material": "amorphous WO₃", "defect": "interstitial F", "method": "These results are calculated by density functional theory, in the hybrid HSE06 unless a key names another functional. The film is modelled by 6 periodic cells, with no surface, which were chosen from 7 for a low energy and a wide gap. First the learned potential PET-MAD-S 1.6 quenched them from the melt at about 70 K/ps, with springs to keep hot anions from pairing. r²SCAN then aged each by keeping whichever of over 100 local disturbances lowered it, and r²SCAN+rVV10 relaxed it to zero stress. Plain r²SCAN then relaxed its atoms once more. Each site is a random hollow of a cell. The film only relaxes about the defect, and isn't melted or annealed with it, so an impurity that was there during growth may be bonded otherwise. The search can move the defect by a bond or more, and to another place at each charge. Our plane-wave PAW DFT code relaxed each charge at fixed volume and spin, first in r²SCAN (500 eV) from distorted starts and from the neighbouring charges' structures, and then in HSE06 (450 eV) from the best of those, at Γ. Spin–orbit coupling and zero-point motion are left out. Charged cells have Kumagai and Oba's correction, and vertical levels that of Gake et al., both in our own code, with the film's dielectric constants from perturbation theory in r²SCAN, at Γ in one to three of its cells.", "known_error": "In our tests, mostly on vacancies, H and main-group guests in oxides and nitrides, a site's thermodynamic level in HSE06 moved by 0.05 eV in VASP at the same structures (root mean square), by 0.2 in a cell four times as large, and by 0.2 with 60% more starts, which moved a mean of six sites by 0.1. Most hardly moved, and a few by 1 eV or more. Those starts moved HSE06's vertical levels by 0.4 eV, and formation energies in both HSE06 and r²SCAN by 0.2, apart from two sites in Si₃N₄. Where we compared them, HSE06's gaps of such cells lay from about 1.5 eV under measured ones (SiO₂ and AlN) to about 1 over (Nb₂O₅), so whether a level near an edge is in a real film's gap isn't settled.", "check_against_measurements": "In HSE06, eleven vertical levels in amorphous oxides were 0.9 eV from measured absorption, photoemission and detrapping energies (root mean square), which misses our bar of 0.6, though an absorption also has the attraction that these leave out. The error in a change was 1.2 eV, against 2.1 for predicting none. HSE06's thermodynamic levels in two silicate glasses failed against redox potentials in melts: under 80% of pairs were in order, and changes were worse than predicting none. A melt compensates each charge and these cells don't, and the errors follow the defect's charge, by about 1 eV for each unit.", "definitions": "A level is the Fermi level at which two relaxed charges are equal in energy, whatever barrier lies between them. A vertical level keeps the atoms of its first charge, and has no attraction between electron and hole. Each method's edges are its own highest filled and lowest empty levels of the same cell with nothing added. They can be tail states, and they and the film's own traps can lie on the miscoordinated atoms that a fast quench leaves. U is the level at which a charge gains an electron less that at which it loses one. It is given only at sites where every carrier is on or beside the defect, so its mean needn't be the difference of the mean levels. A carrier counts as spread if under about half of it lies in a sphere of 15 atoms' volume. So small a cell can't hold a shallow, hydrogen-like state. A state with no unpaired electron is spin-restricted. Each method has its own state of each charge, which is the lowest that it found, except that one with a spread carrier has to be 0.7 eV lower to count, and one with a carrier trapped elsewhere 0.5 eV. Charges that weren't tried can be lower, as the film itself can trap further carriers. A bond is any contact within 0.45 Å of the covalent radii's sum that no third atom bridges at over 80°. Formation energies have the Fermi level at the method's own valence edge, and exchange atoms with F₂ molecules. They leave out what the glass itself gained, where undoing the defect shows a gain.", "charges_tried": ["0", "−1"], "sites": 6, "levels": [{"charges": "0/−1", "above_valence_edge_in_hse06_ev": {"mean": 0.99, "standard_deviation": 0.24, "sites": 6}, "below_conduction_edge_in_hse06_ev": {"mean": 2.78, "standard_deviation": 0.26, "sites": 6}, "above_valence_edge_by_site_in_hse06_ev": [1.16, 0.93, 0.62, 1.11, 1.27, 0.82], "above_valence_edge_in_r2scan_ev": {"mean": 0.27, "standard_deviation": 0.28, "sites": 6}, "notes_on_hse06": ["At all 6 sites the spin changes on the atoms beside the F, and hardly on the F itself."]}], "vertical_levels": [{"from_charge": "0", "to_charge": "−1", "above_valence_edge_in_hse06_ev": {"mean": 2.91, "standard_deviation": 0.25, "sites": 6}, "below_conduction_edge_in_hse06_ev": {"mean": 0.85, "standard_deviation": 0.25, "sites": 6}, "above_valence_edge_by_site_in_hse06_ev": [3.0, 2.92, 2.48, 3.11, 3.17, 2.8]}], "states_in_hse06": [{"charge": "0", "sites_by_where_its_carriers_lie": {"on or beside the defect": 6}, "sites_where_it_is_the_lowest_of_the_charges_tried_somewhere_in_the_gap": 6, "sites_by_unpaired_electrons": {"1": 6}, "sites_by_element_with_most_spin": {"O": 6}, "spin_on_the_added_F_where_the_state_has_unpaired_electrons": {"mean": 0.01, "standard_deviation": 0.02, "sites": 6}, "bonds_of_the_added_F": {"W": {"mean_number": 1.0, "mean_length_angstrom": 1.87}}, "formation_energy_in_hse06_ev": {"mean": -0.61, "standard_deviation": 0.18, "sites": 6}, "formation_energy_in_r2scan_ev": {"mean": -0.85, "standard_deviation": 0.12, "sites": 6}}, {"charge": "−1", "sites_where_it_is_the_lowest_of_the_charges_tried_somewhere_in_the_gap": 6, "sites_by_unpaired_electrons": {"0": 6}, "bonds_of_the_added_F": {"W": {"mean_number": 1.0, "mean_length_angstrom": 1.88}}, "formation_energy_in_hse06_ev": {"mean": 0.38, "standard_deviation": 0.31, "sites": 6}, "formation_energy_in_r2scan_ev": {"mean": -0.58, "standard_deviation": 0.3, "sites": 6}}], "film": {"cells": 6, "atoms_in_a_cell": {"O": 81, "W": 27}, "atoms_of_all_its_cells_by_number_of_bonds_in_r2scan": {"O": {"1": 110, "2": 355, "3": 20, "4": 1}, "W": {"4": 9, "5": 70, "6": 83}}, "density_in_r2scan_rvv10_g_per_cm3": 5.28, "static_dielectric_constant_in_r2scan": 15.91, "electronic_dielectric_constant_in_r2scan": 3.56, "gap_in_hse06_ev": 3.77, "gap_in_r2scan_ev": 2.71, "cells_found_to_trap_one_hole_stably_with_nothing_added_in_hse06": "6 of 6", "level_of_that_hole_above_valence_edge_in_hse06_ev": {"mean": 0.99, "standard_deviation": 0.1, "sites": 6}, "cells_found_to_trap_one_electron_stably_with_nothing_added_in_hse06": "6 of 6", "level_of_that_electron_above_valence_edge_in_hse06_ev": {"mean": 3.38, "standard_deviation": 0.18, "sites": 6}}, "run_times": ["a batch of r²SCAN relaxations in our DFT code, 93 runs (108 to 109 atoms): 14 to 2,405 s each on 16 vCPUs (AMD EPYC, Intel Xeon).", "a batch of HSE06 relaxations in our DFT code, 27 runs (2 to 109 atoms): 12 to 938 s each on 16 vCPUs (AMD EPYC).", "a batch of HSE06 single points in our DFT code, 6 runs (109 atoms): 40 to 212 s each on 16 vCPUs (AMD EPYC)."]}